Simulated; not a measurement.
{"formula": "Be3Mn4Si3O12S", "space_group": "P-43n", "property": "effective masses", "method": {"name": "r²SCAN+U without spin–orbit coupling or phonons, as the bare bands' conductivity masses, averaged over each edge's carriers at 300 K", "program": "The DFT code and BoltzTraP2 26.3.1"}, "notes": ["The distance to the next band is the least at one k-point, among the states within 0.1 eV of the edge.", "The masses are averaged over magnetic domains.", "The moments are held in their order, which a real crystal may have lost at 300 K. Another order, even of nearly the same energy, can halve or double a heavy mass.", "These masses can depend strongly on the U, and with the same U two codes differed by a quarter in one of our tests. Real carriers in such a crystal may hop as small polarons, which are left out.", "The remaining notes are on the crystal's structure and ground state.", "In our tests on oxides, the gap in r²SCAN with a U missed measured ones by 0.5 eV on average, and was about as often too wide as too narrow.", "r²SCAN+U can choose the wrong magnetic order, or give one to a crystal that really has none."], "caution": "Some of these results are doubtful; see the notes after them.", "values": {"electron_mass_mₑ": 0.47, "electron_density_of_states_mass_mₑ": 0.47, "effective_density_of_conduction_states_at_300_K_per_cm3": 8e+18, "conduction_bottom_at": "Γ", "distance_to_the_next_conduction_band_of_its_spin_eV": 0.93, "hole_mass_mₑ": 12, "hole_density_of_states_mass_mₑ": 13, "effective_density_of_valence_states_at_300_K_per_cm3": 1.2e+21, "valence_top_at": "M", "distance_to_the_next_valence_band_of_its_spin_eV": 0.0}, "structure": {"cell": {"a": 8.296}, "sites": [["Be", "6c", 0.25, 0.5, 0], ["Mn", "8e", 0.171, 0.171, 0.171], ["Si", "6d", 0.25, 0, 0.5], ["O", "24i", 0.0828, 0.3589, 0.6414], ["S", "2a", 0, 0, 0]], "relaxed_in": "r²SCAN+U (U = 1.7 eV on Mn)", "starting_structure": "a calculated one from the Materials Project"}, "ground_state": {"method": "r²SCAN+U", "program": "dft", "energy_above_hull_meV_per_atom": 0, "magnetic_order": "antiferromagnetic"}, "notes_on_the_results": {"on_the_method": {"known_error": "We have no test on magnets or on bands as narrow as its holes', whose masses depend strongly on the functional and the U, and whose real carriers often hop as small polarons."}}, "run_times": {"this_property": ["r²SCAN+U single point with band energies, 8 runs (46 atoms, 5×5×5 k-mesh, spin-polarised): from 56 s (bands at 1 k-point) to 5.5 min (bands at 186 k-points) on 16 vCPUs (AMD EPYC), summing to 29 min.", "BoltzTraP2, band interpolation and Boltzmann transport (46 atoms, 18 bands, 261 irreducible k-points): 5 s on 4 vCPUs (AMD EPYC).", "Together these used 7.8 vCPU-hours."]}}